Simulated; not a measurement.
{"step": "Al(CH3)3* → Al(CH3)2* + CH3*", "covered_by": "O*, 18 in the cell, or 16.7 a nm²", "face": "RuAl(100)", "about": "Part of a network of reactions for the thermal atomic layer deposition of RuAl on itself. The slab was cut from the crystal at rev-vdW-DF2's lattice (a = 2.993 Å), and is 8.8 Å thick, with its lowest 57% of atoms held and Al outermost. In rev-vdW-DF2 it had the lowest surface energy of 8 endings of 5 low-index faces that aren't polar, each in its smallest cell, at chemical potentials midway between those of the film's equilibria with its two neighbouring solids. In rev-vdW-DF2's tests of this slab with Cl, CO and an adatom, a finer k-mesh than the energies' moved an energy of adsorption by up to 0.02 eV (0.9%), a wider cell (where the site was the same) by 0.02 eV (0.9%), and more held layers by 0.02 eV (1.2%), where the percentages are of those energies' mean size.", "method": "Plane-wave PAW DFT in our DFT code. rev-vdW-DF2 made the structures and vibrations, from starts that learned potentials proposed, and r²SCAN+rVV10, optB88-vdW and RPBE are single points on those structures. optB88-vdW is close kin to rev-vdW-DF2, so their agreement shows little. RPBE has no dispersion, so it binds large fragments too weakly, to the slab and to each other. A star marks what is adsorbed. Energies are electronic, with no zero-point energy unless they say so. PET-MAD ran with D3 dispersion. The slab is Al48Ru36, with its lowest 48 atoms held, in a cell of 1.07 nm² by 27.5 Å, with a dipole correction. Its k-mesh is 2×2 shifted for structures and 3×3 for energies, which are extrapolated from a Gaussian smearing of 0.2 eV. Each energy had a search for lower electronic states. rev-vdW-DF2's also tested for a magnet, and the other methods have spin only where it found one. In a bond or a structure the slab's atoms are marked (s) and the layer's (l), and z is from the slab's highest atom under the layer alone. Atoms count as bonded within 1.22 times the sum of their covalent radii plus 0.1 Å, and hollows of different stacking aren't told apart. The layer's copies are spectators, and whatever the equation names is added to them. Every structure has that same count, which stay whole on the slab but are arranged anew, and its energy is taken against the layer alone, as its own search arranged it, which needn't be the lowest way. What is added can squeeze the spectators into the rest of a small cell, which can cost more than on a wide face at this coverage. Only a metal atom that is added, bare or in a complex, may bond to spectators, and not if one of its ligands is their like. Any other bond to one counts as another species, and so as another step. Whether such a layer would form, or last at a process's temperature, isn't tested here. Each reactant and product is at its lowest found, in a cell of its own with the whole layer. But Al(CH3)3* was sought by landing the free molecule, so a lower form may lie behind a barrier. A path may pass through such a form, and the values still count from the given one.", "the_layer_alone_in_rev-vdW-DF2": {"copies_by_their_bonds": {"O to 2 Al and 2 Ru": 6, "O to 2 Al": 6, "O to 3 Al and 1 Ru": 6}, "copies_under_a_slab_atom": 6, "it_rebuilds_the_face": "It moves atoms of the slab by up to about 1.1 Å."}, "search": "The learned potential PET-MAD began 18 scans and 40 guesses with the bonds half made, tried tops in 64 further arrangements of the spectators, and refined the lowest.", "known_errors": ["Against 15 barriers of small molecules on Ru, Rh, Ir and NiAl, derived from measurements (three are those of functionals that match molecular beams, one of them RPBE), the mean absolute error was 0.41 eV (46% of the mean size) in rev-vdW-DF2, 0.50 (55%) in r²SCAN+rVV10, 0.35 (39%) in optB88-vdW and 0.16 (18%) in RPBE. On average rev-vdW-DF2 put the 7 from the gas 0.56 eV (77%) too low, the 5 splittings on the surface 0.29 eV (31%) too low and the 3 recombinations 0.28 eV (22%) too high. In rev-vdW-DF2, 29 differences between them of over 0.2 eV (0.87 on average) were 58% off, and 86% had the right sign. So rev-vdW-DF2 missed our pass mark (0.2 eV and 25%, with differences under 50% off and 85% right in sign). RPBE met it. Trends between faces are barely tested. No measured case had a halogen, a precursor or a large ligand, or was on Mo or a silicide.", "In all 26 whole reactions that were checked against tabulated enthalpies (of metal halides, carbonyls and RuO₄), all four methods put the way from the gaseous precursor to the film too far uphill, by a mean 1.6 to 1.9 eV a molecule (47% to 57% of the mean size). Their spread doesn't show this error, and how it's shared among the steps is unknown.", "That check is of clean faces. Among spectators only two values were checked, water's binding among O on Ru and CO's barrier to burning among O on Rh (with 0.44 of a layer, against the measured 0.5), and the mean absolute error was 0.18 eV (20% of the mean size) in rev-vdW-DF2, 0.33 (37%) in r²SCAN+rVV10, 0.18 (21%) in optB88-vdW and 0.27 (30%) in RPBE. These are too few for a pass.", "A lower arrangement may exist. A fragment that is no step's reactant has seldom had such a start.", "Of 161 random states and tops on covered faces, a search twice as long from another seed found one lower by over 0.1 eV for 29 (18%), by 1.12 eV at most, and only a higher one for 25. It found one for 1 of the 2 that had none.", "In 14 random cases with no spin in the narrower cells, VASP's r²SCAN+rVV10 gave the saddles' heights over their two ends within 0.008 eV of this program's on average (1.0% of their mean size), and 0.04 eV at worst."], "outcome": "Its barrier is unknown, which doesn't show that the step is slow. At the top that was found, a spectator had reacted or been pushed off, or an atom of the slab had left its site. That may mean that the layer leaves it no room or reacts with it, or only that the search failed.", "notes": ["Al(CH3)3* has no energy on this layer, as no state was found in which both stay whole, with no bond between them that would count as another species.", "Al(CH3)2* is bound differently on the clean face (Al to 4 Al and 1 Ru; C to 1 Al), so the two faces' values are of unlike states."], "doubts": ["Some of these results are doubtful; see the notes after them."], "notes_on_the_results": {"doubts": ["Al(CH3)2*, with the layer, moves an atom of the slab by about 1.7 Å, so it doesn't simply lie on the face as that was cut.", "In rev-vdW-DF2 1 of 5 starts of Al(CH3)2* didn't stay as they were. The lowest of those moved an atom of the surface by 2.7 Å, 0.16 eV below the given state, which may be short-lived.", "CH3*, with the layer, moves an atom of the slab by about 1.46 Å, so it doesn't simply lie on the face as that was cut.", "In rev-vdW-DF2 2 of 3 starts of CH3* didn't stay as they were. The lowest of those moved an atom of the surface by 2.2 Å, 1.18 eV below the given state, which may be short-lived."]}, "run_times": ["a search for a fragment's layers with the learned potential PET-MAD (109 atoms): 3,048 s on 16 vCPUs (AMD EPYC).", "anneals by molecular dynamics, and relaxations with a learned potential, and not DFT (102 atoms): 70 s on one shared H100.", "relaxations with a learned potential, and not DFT (102 atoms): 1 s on one shared H100.", "rev-vdW-DF2 relaxation of a slab in our DFT code (102 atoms): 47 s on 16 vCPUs (AMD EPYC).", "rev-vdW-DF2 single point on a slab in our DFT code, with a search for lower electronic states, 4 runs (102 to 115 atoms): 36 to 845 s each on 16 vCPUs (AMD EPYC, Intel Xeon).", "a search for a fragment's poses with the learned potential PET-MAD (97 atoms): 335 s on 16 vCPUs (AMD EPYC).", "a search for a step's saddles with the learned potential PET-MAD, 2 runs (97 to 115 atoms): 1,321 to 4,220 s each on 16 vCPUs (AMD EPYC, Intel Xeon).", "a search for a fragment's poses among spectators with the learned potential PET-MAD (115 atoms): 1,014 s on 16 vCPUs (AMD EPYC).", "rev-vdW-DF2 search for a saddle and its ends in our DFT code, with the learned potential PET-MAD choosing the steps (115 atoms): 1,326 s on 16 vCPUs (Intel Xeon).", "r²SCAN+rVV10 single point on a slab in our DFT code, with a search for lower electronic states, 2 runs (102 to 115 atoms): 121 to 321 s each on 16 vCPUs (AMD EPYC, Intel Xeon).", "optB88-vdW single point on a slab in our DFT code, with a search for lower electronic states, 2 runs (102 to 115 atoms): 43 to 127 s each on 16 vCPUs (AMD EPYC, Intel Xeon).", "RPBE single point on a slab in our DFT code, with a search for lower electronic states, 2 runs (102 to 115 atoms): 41 to 57 s each on 16 vCPUs (AMD EPYC).", "rev-vdW-DF2 force constants of an adsorbate by finite differences in our DFT code, 3 runs (115 atoms): 701 to 1,328 s each on 16 vCPUs (Intel Xeon)."]}